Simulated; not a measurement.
{"title": "HF breaking the Si–O back bond of (*O)₂SiF₂, with a second HF as the proton's relay, on amorphous SiO₂ with 4.1 F per nm² (after 1 HF), at site 1", "sort": "cleavage of a back bond", "process": "chemical etching, by neutral molecules or atoms in a vacuum, with no ions, light or solvent", "equation": "(*O)₂SiF₂ + HF(g) + HF(g) → (*O)SiF₃ + *OH + HF(g)", "notation": "A star marks an atom that is bound to the rest of the solid, a dot a dangling bond, and (g) one molecule or atom in the gas.", "surface": "amorphous SiO₂ with 4.1 F per nm². The surface had already been through (*O)₃SiF + HF(g) → (*O)₂SiF₂ + *OH. Each earlier step gave the lowest such product that a search found, whatever its barrier. The values are those of this slab's site 1 alone, and a glass's other sites can differ widely, even with the same formula.", "molecules": ["HF, hydrogen fluoride"], "series": [{"series": "A molecule breaks one of a surface atom's bonds (the etchant: HF; the surface: amorphous SiO₂ with 4.1 F per nm²; the site: 1; the bond: to *O (a back bond); the atom's end groups: F₂; the atom's bonds to the solid: 2; the earlier steps: 1 × HF)", "what_changes": "the proton's relay", "here": "HF"}, {"series": "A molecule breaks one of a surface atom's bonds (the etchant: HF; the proton's relay: HF; the atom's end groups: F₂; the atom's bonds to the solid: 2; the earlier steps: 1 × HF; the kind of bond: one to the solid)", "what_changes": "the surface and its site, and where an atom has unlike bonds the one that breaks", "here": "amorphous SiO₂ with 4.1 F per nm²; site 1; (*O)₂SiF₂; bond to *O (a back bond)"}, {"series": "A molecule breaks one of a surface atom's bonds (the etchant: HF; the proton's relay: HF; the surface: amorphous SiO₂ with 4.1 F per nm²; the site: 1; the atom's end groups at first: F; the kind of bond: one to the solid; the earlier steps' gas: HF)", "what_changes": "the number of earlier steps on that atom", "here": "1, (*O)₂SiF₂, bond to *O (a back bond)"}], "method": {"slab": "The slab was cut from a glass that the learned potential PET-MAD-S 1.6 quenched from the melt, and that r²SCAN+rVV10 relaxed to zero stress. Its lower part is held, and the cut bonds there are capped with H or OH. That potential chose which silanols to condense, and annealed the top, and r²SCAN+rVV10 then chose among several forms. F took the place of every silanol's OH, and one Si bears two. For this record DFT relaxed all but the 34 held atoms of the slab's 97 (Si₂₉H₇O₅₄F₇), in a periodic cell of 12.05 by 12.04 Å at 91° (1.45 nm²) that is 25 Å high. The cell's sides and the held atoms' places were set beforehand, with our DFT code, another plane-wave PAW code.", "dft": "Plane-wave PAW DFT in VASP 6.6.1, with a cutoff of 500 eV, the Γ point alone, Gaussian smearing of 0.01 eV and a dipole correction. Each gas is one molecule in a box, at the same cutoff. The PAW datasets are VASP's F_GW_new, H_GW, O_GW_new and Si, whose projectors are applied in real space on slabs. Structures were converged on r²SCAN+rVV10's own forces, to 0.03 eV/Å unless a doubt says otherwise, by our optimiser, in which a learned potential only chooses the next point. Each energy is then a single point from a fresh start, with its total moment held at a whole number. Where a closed shell on a slab had orbitals that polarise easily, or a narrow gap, a start with opposed moments was tried too, and a triplet if that won, if the gap was narrow or, in r²SCAN+rVV10, if one atom had filled and empty levels close together. A molecule with a small gap was tried at other total moments. Other methods began from r²SCAN+rVV10's moments, and on a slab kept an open shell's total. The lowest state is given, and that search can miss a lower one. The values in HSE06-D3(BJ), rev-vdW-DF2 and RPBE are such single points on r²SCAN+rVV10's structures, and not those methods' own minima or saddles. RPBE has no dispersion term, so can put a state that dispersion binds, as it does a large adsorbed molecule, far too high. Short launches in RPBE start each run, seed its spins, and print the charges of r²SCAN+rVV10's orbitals, which they then hold still. Their energies and forces, of which VASP can warn, aren't used. HSE06's exact exchange is on VASP's coarser grid (PRECFOCK = Fast), which by an estimate puts about 1% of such cases off by 0.02 to 0.05 eV, or over 10% of a small value.", "search": "Paths were searched with the potential PET-MAD (PET-MAD-S 1.6, learned from r²SCAN without spin), with D3(BJ) added. From 2 choices of reacting atoms it relaxed 179 poses with the bonds half made, tried to climb from 26 of them to saddles, and drove the bonds from 16 other starts, and found 42 paths, repeats included. 6 of the lowest paths were then tried in DFT. The record gives one that runs downhill from the gas if there is one, and otherwise the lowest, preferring those without side reactions. Each saddle has a negative curvature in DFT, and was followed down on both sides. A lower path, or another reaction altogether, may exist. Any barrier between the gas and the path's start wasn't searched for in DFT. Beside those counts, a second search from 40 new starts, with another learned potential, offered DFT two further paths. The path that is given came from it. The lowest product was also sought by a second search, from new starts. Adsorbed forms were then sought again, by 236 relaxations on PET-MAD, this time also keeping those in which a proton passes to a base. DFT relaxed none of the new forms.", "clusters": "A value “on a cluster” is the slab's in HSE06-D3(BJ), plus the named method's less HSE06-D3(BJ)'s on H6F4O2Si2, which is cut from each structure around the reacting atoms, with H on its 4 cut bonds. A gas is its own cluster. Those runs are PySCF's, all-electron and scalar-relativistic (X2C), with density fitting and no counterpoise correction. The functionals are in x2c-TZVPPall with added diffuse functions, and the VV10 and rVV10 terms are evaluated on densities that were converged without them. CCSD(T) is on restricted Hartree–Fock orbitals in x2c-TZVPPall, with a frozen core, and without the empty natural orbitals that MP2 and HSE06 hardly fill. MP2 adds those orbitals and the step to x2c-QZVPPall with diffuse functions, without extrapolating. Whatever the cluster leaves out, such as most of a molecule's binding by dispersion, stays the hybrid's. As a test of the cut, the change from r²SCAN+rVV10 to HSE06-D3(BJ) in the barrier differs by 0.09 eV between cluster and slab, or 10% of that value. In six steps of deposition, ωB97M-V's values on a cluster lay a mean 0.07 eV (6%) from its values on the whole slab in our DFT code, mostly binding more, and 0.19 eV (25%) for one adsorption.", "zero_point_terms": "They are harmonic, from the vibrations of 10 atoms at and around the reacting bonds, with all the others held. DFT's are from central differences of 0.03 Å, which soften the turning of an X–H, so that a free H₂'s or HF's reads up to about 200i cm⁻¹. "}, "known_errors": ["Where 17 saddles from the same search were set against experiments, mostly for small molecules on silicon and metals, r²SCAN+rVV10's energy from the gas was off by 0.38 eV on average (70% of their mean size), and too low in 16. Against seven measured activation energies of eliminations from silanes, halodisilanes and germanes in the gas, r²SCAN+rVV10 with zero-point terms was off by 0.18 eV on average (8%), and missed our mark on the changes between like reactions (0.28 eV off, or about 100% of their mean size). On those molecules ωB97M-V (7%) and CCSD(T) (5%) met our marks. The highest step of one atom's removal didn't predict the measured activation energies of eight whole etches of Si and SiO₂, and missed our mark. Three of those, all by halogens or their atoms, had a stage for which no path to a stable product was found, and the other five were off by 0.8 eV on average (about 80%). These checks, and any counts of repeated searches, are from calculations in our DFT code, another code. The quickest 26 of 28 steps that were searched afresh in both codes had the same sort of outcome, though in one a search found only a part of the path. Their r²SCAN+rVV10 barriers and other energies differed by a mean 0.018 eV (under 2%), and by at most 0.05 eV but for two reaction energies (0.13 and 0.28 eV), whose searches probably found different products. The other 2 weren't compared.", "In a random 44 steps with a whole barrier, a harder search from another seed moved that by a mean 0.04 eV (3%), and lowered no highest saddle by over 0.05 eV, but in two it found only a barrier 0.3 or 0.5 eV (5 or 48%) higher. Of eight with a partial or stray path, it lowered one by 1.05 eV (75% of those barriers' mean). Of 11 with no barrier, it gave a saddle in one. ", "Energies are electronic ones, extrapolated to no smearing, with no zero-point, thermal or entropy terms and no spin–orbit coupling. They hold for this slab and coverage, and the slab's size wasn't varied for this case.", "A lower adsorbed form may still lie nearby. ", "A surface that earlier steps prepared may not be in its lowest form. "], "doubts": ["Some of these results are doubtful; see the notes after them."], "reacting_bonds": {"mechanism_searched": "The reacting Si atom gains F, and the O atom from which it parts gains H. The proton goes by way of a second HF, which takes it and gives up one of its own.", "site_and_mechanism": "by a relay", "bonds_to_form": ["Si74–F98", "F100–H99", "O77–H101"], "bonds_to_break": ["F98–H99", "F100–H101", "Si74–O77"]}, "outcome": "One saddle was found on the path.", "values": [{"quantity": "barrier", "definition": "The energy of the saddle less that of the adsorbed complex. The path itself starts 0.55 eV above the latter, and no barrier between those two was calculated.", "eV": {"r²SCAN+rVV10": 0.87, "CCSD(T) on a cluster": 1.12, "HSE06-D3(BJ)": 0.95, "rev-vdW-DF2": 0.8, "RPBE": 0.97, "ωB97M-V on a cluster": 0.98}, "agreement": "The slab's 3 methods with dispersion span 0.15 eV, or 17% of r²SCAN+rVV10's value.", "zero_point_term_to_add_eV": {"r²SCAN+rVV10": -0.09}}, {"quantity": "saddle's energy from the gas", "definition": "The energy of the saddle less that of the reactants apart. It's negative where the saddle lies below the gas's level.", "eV": {"r²SCAN+rVV10": -0.13, "CCSD(T) on a cluster": 0.43, "HSE06-D3(BJ)": 0.21, "rev-vdW-DF2": 0.01, "RPBE": 0.97, "ωB97M-V on a cluster": 0.24}, "agreement": "The slab's 3 methods with dispersion disagree on the sign, and span 0.34 eV, or 262% of r²SCAN+rVV10's value. RPBE, without dispersion, has the opposite sign to r²SCAN+rVV10. CCSD(T) on a cluster has the opposite sign to r²SCAN+rVV10. ωB97M-V on a cluster has the opposite sign to r²SCAN+rVV10.", "zero_point_term_to_add_eV": {"r²SCAN+rVV10": 0.08}}, {"quantity": "reverse barrier", "definition": "The energy of the saddle less that of the path's end.", "eV": {"r²SCAN+rVV10": 1.02, "CCSD(T) on a cluster": 1.37, "HSE06-D3(BJ)": 1.17, "rev-vdW-DF2": 1.02, "RPBE": 1.46, "ωB97M-V on a cluster": 1.23}, "agreement": "The slab's 3 methods with dispersion span 0.15 eV, or 15% of r²SCAN+rVV10's value.", "zero_point_term_to_add_eV": {"r²SCAN+rVV10": -0.08}}, {"quantity": "adsorption energy", "definition": "The energy of the adsorbed complex less that of the reactants apart. It's negative where the gas binds, before it reacts. Only places near the reacting sites were searched.", "eV": {"r²SCAN+rVV10": -1.0, "CCSD(T) on a cluster": -0.69, "HSE06-D3(BJ)": -0.74, "rev-vdW-DF2": -0.79, "RPBE": 0.0, "ωB97M-V on a cluster": -0.74}, "agreement": "The slab's 3 methods with dispersion agree on the sign, and span 0.26 eV, or 26% of r²SCAN+rVV10's value.", "zero_point_term_to_add_eV": {"r²SCAN+rVV10": 0.17}}, {"quantity": "reaction energy", "definition": "The energy of the products apart less that of the reactants apart. It's negative where the step releases energy. The surface after was relaxed from this path's end, and may not be in its lowest form.", "eV": {"r²SCAN+rVV10": -0.73, "CCSD(T) on a cluster": -0.6, "HSE06-D3(BJ)": -0.6, "rev-vdW-DF2": -0.63, "RPBE": -0.24, "ωB97M-V on a cluster": -0.64}, "agreement": "The slab's 3 methods with dispersion agree on the sign, and span 0.13 eV, or 18% of r²SCAN+rVV10's value. RPBE, without dispersion, has the same sign as r²SCAN+rVV10.", "zero_point_term_to_add_eV": {"r²SCAN+rVV10": 0.1}}, {"quantity": "reaction energy before anything leaves", "definition": "The energy of the path's end less that of the reactants apart.", "eV": {"r²SCAN+rVV10": -1.15, "CCSD(T) on a cluster": -0.94, "HSE06-D3(BJ)": -0.96, "rev-vdW-DF2": -1.01, "RPBE": -0.49, "ωB97M-V on a cluster": -0.99}, "agreement": "The slab's 3 methods with dispersion agree on the sign, and span 0.19 eV, or 17% of r²SCAN+rVV10's value. RPBE, without dispersion, has the same sign as r²SCAN+rVV10.", "zero_point_term_to_add_eV": {"r²SCAN+rVV10": 0.16}}, {"quantity": "desorption energy of what leaves", "definition": "The energy of the products apart less that of the path's end. It includes the surface's relaxation afterwards, and no barrier to it was searched for.", "eV": {"r²SCAN+rVV10": 0.42, "CCSD(T) on a cluster": 0.34, "HSE06-D3(BJ)": 0.36, "rev-vdW-DF2": 0.38, "RPBE": 0.25, "ωB97M-V on a cluster": 0.35}, "agreement": "The slab's 3 methods with dispersion agree on the sign, and span 0.06 eV, or 14% of r²SCAN+rVV10's value. RPBE, without dispersion, has the same sign as r²SCAN+rVV10.", "zero_point_term_to_add_eV": {"r²SCAN+rVV10": -0.07}}], "rate_constants": {"about": "log₁₀ of rates in s⁻¹ over one saddle at one site, by harmonic transition-state theory. Each takes its method's energies, and r²SCAN+rVV10's quantum vibrations of the atoms that the zero-point terms cover, with those under 50 cm⁻¹ raised to that. The spread is that of the methods with dispersion. It isn't the whole error, since tunnelling, other paths, anharmonic motion and the other atoms' entropy are left out. None is given where a barrier is too low for the theory, or from a molecule that the method binds by under 3kT. They haven't been checked against measurements, and aren't rates of growth or etching.", "tables": [{"of": "From the adsorbed complex over the saddle. The molecule can desorb instead, so this doesn't rank gases by how readily they react.", "rates": [{"celsius": 25, "log10_per_second": {"r²SCAN+rVV10": -1.1, "CCSD(T) on a cluster": -5.5, "HSE06-D3(BJ)": -2.6, "rev-vdW-DF2": 0.0, "RPBE": null, "ωB97M-V on a cluster": -3.1}, "spread_in_decades": 5.5}, {"celsius": 250, "log10_per_second": {"r²SCAN+rVV10": 4.3, "CCSD(T) on a cluster": 1.9, "HSE06-D3(BJ)": 3.5, "rev-vdW-DF2": 5.0, "RPBE": null, "ωB97M-V on a cluster": 3.2}, "spread_in_decades": 3.1}, {"celsius": 600, "log10_per_second": {"r²SCAN+rVV10": 7.2, "CCSD(T) on a cluster": 5.7, "HSE06-D3(BJ)": 6.7, "rev-vdW-DF2": 7.6, "RPBE": null, "ωB97M-V on a cluster": 6.5}, "spread_in_decades": 1.9}]}, {"of": "Backwards from the path's end over the saddle. The molecule can desorb instead, so this doesn't rank gases by how readily they react.", "rates": [{"celsius": 25, "log10_per_second": {"r²SCAN+rVV10": -4.5, "CCSD(T) on a cluster": -10.5, "HSE06-D3(BJ)": -7.1, "rev-vdW-DF2": -4.6, "RPBE": -12.1, "ωB97M-V on a cluster": -8.1}, "spread_in_decades": 6.0}, {"celsius": 250, "log10_per_second": {"r²SCAN+rVV10": 1.9, "CCSD(T) on a cluster": -1.5, "HSE06-D3(BJ)": 0.4, "rev-vdW-DF2": 1.8, "RPBE": -2.4, "ωB97M-V on a cluster": -0.2}, "spread_in_decades": 3.4}, {"celsius": 600, "log10_per_second": {"r²SCAN+rVV10": 5.2, "CCSD(T) on a cluster": 3.2, "HSE06-D3(BJ)": 4.3, "rev-vdW-DF2": 5.2, "RPBE": null, "ωB97M-V on a cluster": 4.0}, "spread_in_decades": 2.0}]}]}, "notes": ["A separate search over sites and conformers found no product of this equation alone that lies more than 0.05 eV below this path's."], "states": {"about": "All of these are r²SCAN+rVV10's, unless a key names another method. An atom's number is its place in the cell, and a bonded neighbour is any atom within about 1.3 times the sum of the covalent radii, which at a saddle can be a mere contact. Energies count from the surface before the step, with any arriving gas far away. An imaginary wavenumber is from DFT's curvature along a direction that the optimiser's model gave, so its size is roughly a lower limit. Stiff vibrations are the harmonic ones above 1300 cm⁻¹, of the atoms around the reacting bonds alone. A slab's gap and edges are those of the whole thin slab at its k-points, surface states and underside included, so they aren't the material's own. Where a molecule has no bound empty level, its LUMO is a state of its box. The dipole is the whole cell's, and is positive where its positive end is on top. Bader's charges are from VASP's smooth valence density, in basins that critic2 found, and in tests lay up to 0.23 e from those of our DFT code (about 6% of Si's, and 10% of H's). ", "in_order": [{"state": "the surface before the step", "is": "a minimum", "lengths_Å": {"Si74–O77": 1.6}, "bonded_neighbours_Å": {"Si74": "F96 1.56, F94 1.57, O77 1.60, O63 1.60", "O77": "Si69 1.60, Si74 1.60"}, "bader_charges_e": {"Si74": 3.28, "O77": -1.62}, "gap_eV": {"r²SCAN+rVV10": 6.51, "HSE06-D3(BJ)": 7.67}, "band_edges_from_the_vacuum_eV": {"r²SCAN+rVV10": {"highest_filled": -8.84, "lowest_empty": -2.33}, "HSE06-D3(BJ)": {"highest_filled": -9.83, "lowest_empty": -2.16}}, "dipole_e_Å": -0.88, "angles_deg": {"Si74–O77–Si69": 157}}, {"state": "the first arriving gas", "is": "a molecule of HF", "lengths_Å": {"F98–H99": 0.92}, "stiff_vibrations_per_cm": [4055], "bonded_neighbours_Å": {"F98": "H99 0.92", "H99": "F98 0.92"}, "bader_charges_e": {"F98": -0.77, "H99": 0.77}, "homo_lumo_gap_eV": {"r²SCAN+rVV10": 9.72, "HSE06-D3(BJ)": 10.73}}, {"state": "the second arriving gas", "is": "a molecule of HF", "lengths_Å": {"F100–H101": 0.92}, "stiff_vibrations_per_cm": [4055], "bonded_neighbours_Å": {"F100": "H101 0.92", "H101": "F100 0.92"}, "bader_charges_e": {"F100": -0.77, "H101": 0.77}, "homo_lumo_gap_eV": {"r²SCAN+rVV10": 9.72, "HSE06-D3(BJ)": 10.73}}, {"state": "the adsorbed complex", "is": "a minimum off the path, the lowest that was found with the gas whole, which may lie at another site", "energy_eV": -1.0, "lengths_Å": {"F100–H99": 3.02, "F98–H99": 0.97, "F100–H101": 0.95, "H99–O78": 1.51, "F100–Si72": 2.86}, "stiff_vibrations_per_cm": [2968, 3425], "bonded_neighbours_Å": {"Si72": "F93 1.56, F92 1.58, O70 1.60, O60 1.62", "O78": "H97 0.97, Si71 1.64", "F98": "H99 0.97", "H99": "F98 0.97", "F100": "H101 0.95", "H101": "F100 0.95"}, "bader_charges_e": {"Si72": 3.28, "O78": -1.47, "F98": -0.81, "H99": 0.78, "F100": -0.83, "H101": 0.81, "sum over the atoms from the gas": -0.05}, "gap_eV": {"r²SCAN+rVV10": 6.55, "HSE06-D3(BJ)": 7.7}, "dipole_e_Å": -0.83}, {"state": "the path's start", "is": "a minimum", "energy_eV": -0.45, "lengths_Å": {"Si74–F98": 2.77, "F100–H99": 1.79, "O77–H101": 1.66, "F98–H99": 0.93, "F100–H101": 0.95, "Si74–O77": 1.64}}, {"state": "the saddle", "is": "a saddle", "energy_eV": -0.13, "lengths_Å": {"Si74–F98": 1.88, "F100–H99": 1.2, "O77–H101": 1.19, "F98–H99": 1.1, "F100–H101": 1.17, "Si74–O77": 1.73}, "angles_deg": {"H99–F98–Si74": 114, "O77–Si74–F98": 84, "F98–H99–F100": 157, "H101–F100–H99": 84, "F100–H101–O77": 162, "Si74–O77–H101": 113}, "imaginary_wavenumber_per_cm": 589, "stiff_vibrations_per_cm": [1387, 1778, 1994], "bonded_neighbours_Å": {"Si74": "F96 1.58, F94 1.63, F98 1.88, O63 1.62, O77 1.73", "O77": "H101 1.19, Si69 1.68, Si74 1.73", "F98": "H99 1.10, Si74 1.88", "H99": "F98 1.10, F100 1.20", "F100": "H101 1.17, H99 1.20", "H101": "F100 1.17, O77 1.19"}, "bader_charges_e": {"Si74": 3.28, "O77": -1.56, "F98": -0.8, "H99": 0.75, "F100": -0.74, "H101": 0.7}, "gap_eV": {"r²SCAN+rVV10": 6.53, "HSE06-D3(BJ)": 7.67}, "dipole_e_Å": -0.66}, {"state": "the path's end", "is": "a minimum", "energy_eV": -1.15, "lengths_Å": {"Si74–F98": 1.58, "F100–H99": 0.94, "O77–H101": 0.98, "F98–H99": 1.77, "F100–H101": 2.74, "Si74–O77": 3.19}, "stiff_vibrations_per_cm": [3380, 3777], "bonded_neighbours_Å": {"Si74": "F96 1.56, F94 1.57, F98 1.58, O63 1.59", "O77": "H101 0.98, Si69 1.61", "F98": "Si74 1.58", "H99": "F100 0.94", "F100": "H99 0.94", "H101": "O77 0.98"}, "bader_charges_e": {"Si74": 3.29, "O77": -1.5, "F98": -0.83, "H99": 0.78, "F100": -0.78, "H101": 0.7}, "gap_eV": {"r²SCAN+rVV10": 6.54, "HSE06-D3(BJ)": 7.69}, "dipole_e_Å": -0.8}, {"state": "the surface after the step", "is": "a minimum", "lengths_Å": {"Si74–F98": 1.56, "O77–H101": 0.97, "Si74–O77": 3.05}, "stiff_vibrations_per_cm": [3567], "bonded_neighbours_Å": {"Si74": "F98 1.56, F96 1.57, F94 1.57, O63 1.60", "O77": "H101 0.97, Si69 1.61", "F98": "Si74 1.56", "H101": "O77 0.97"}, "bader_charges_e": {"Si74": 3.29, "O77": -1.49, "F98": -0.82, "H101": 0.7}, "gap_eV": {"r²SCAN+rVV10": 6.56, "HSE06-D3(BJ)": 7.71}, "band_edges_from_the_vacuum_eV": {"r²SCAN+rVV10": {"highest_filled": -8.69, "lowest_empty": -2.14}, "HSE06-D3(BJ)": {"highest_filled": -9.67, "lowest_empty": -1.96}}, "dipole_e_Å": -0.74}, {"state": "the leaving gas", "is": "a molecule of HF", "lengths_Å": {"F100–H99": 0.92}, "stiff_vibrations_per_cm": [4048], "bonded_neighbours_Å": {"H99": "F100 0.92", "F100": "H99 0.92"}, "bader_charges_e": {"H99": 0.75, "F100": -0.75}, "homo_lumo_gap_eV": {"r²SCAN+rVV10": 9.72, "HSE06-D3(BJ)": 10.72}}]}, "structures": {"about": "Positions in Å of the reacting groups and the atoms that hold them, with the vacuum along +z. The minima and saddles are r²SCAN+rVV10's. The slab is periodic in its plane, so two bonded atoms may be printed a cell apart.", "the path's start": "O63 6.65 3.20 13.14; Si69 6.01 -0.45 14.31; Si74 5.36 2.42 13.70; O77 5.85 1.16 14.63; F94 4.68 1.73 12.45; F96 4.26 3.30 14.35; F98 6.19 3.77 15.98; H99 6.99 3.41 16.31; F100 7.73 1.78 16.34; H101 7.02 1.51 15.76", "the saddle": "O63 6.70 3.23 13.16; Si69 6.08 -0.55 14.33; Si74 5.52 2.49 14.00; O77 6.13 1.07 14.77; F94 4.87 1.61 12.79; F96 4.16 3.19 14.40; F98 6.17 3.38 15.53; H99 6.96 2.83 16.04; F100 7.61 1.88 16.37; H101 6.93 1.31 15.62", "the path's end": "O63 6.75 3.24 13.20; Si69 6.31 -0.95 14.38; Si74 5.55 3.15 14.23; O77 6.95 0.39 14.99; F94 4.65 1.89 13.97; F96 4.65 4.43 14.13; F98 6.10 3.10 15.71; H99 7.59 2.57 16.51; F100 8.40 2.39 16.94; H101 7.90 0.31 15.22"}, "notes_on_the_results": {"doubts": ["This is one patch of 1.5 nm² of one glass, whose sites differ from each other and from other patches'. It has strained small rings, and hollows about 5 Å deep. Its highest filled level lies at its back.", "The path's start lies 0.55 eV above the adsorbed complex. No path up to it was converged, so a higher saddle may lie there."]}, "run_times": ["search for the lowest product with the learned potential PET-MAD and D3(BJ), 3 runs (97 to 101 atoms): 465 to 794 s each on 16 vCPUs (AMD EPYC).", "relaxations with the learned potential PET-MAD and D3(BJ) (97 atoms): 380 s on 8 vCPUs (AMD EPYC).", "search for the step's paths with the learned potential PET-MAD and D3(BJ) (101 atoms): 3,837 s on 16 vCPUs (AMD EPYC).", "starts for a second search with the learned potential PET-MAD and D3(BJ) (101 atoms): 562 s on 8 vCPUs (AMD EPYC).", "searches for saddles and their ends with a learned potential, and not DFT (101 atoms): 89 s on one shared H100.", "single points on a second search's paths with the learned potential PET-MAD and D3(BJ) (101 atoms): 193 s on 4 vCPUs (AMD EPYC).", "first guesses at the step's saddles with the learned potential PET-MAD and D3(BJ) (99 atoms): 461 s on 16 vCPUs (AMD EPYC).", "relaxations with a learned potential, and not DFT (99 atoms): 49 s on one shared H100.", "checks of the proposed structures with the learned potential PET-MAD and D3(BJ) (99 atoms): 23 s on 8 vCPUs (AMD EPYC).", "search for adsorbed complexes with the learned potential PET-MAD and D3(BJ), 2 runs (101 atoms): 690 to 830 s each on 16 vCPUs (AMD EPYC).", "single points of a molecule or a capped cluster in HSE06-D3(BJ), ωB97M-V, r²SCAN+rVV10, in a triple-zeta basis, in PySCF, 7 runs (2 to 14 atoms): 6 to 84 s each on 8 vCPUs (AMD EPYC, Intel Xeon).", "CCSD(T) of a molecule or a capped cluster in a triple-zeta basis, with MP2 in a quadruple-zeta one, in PySCF, 3 runs (2 to 10 atoms): 5 to 195 s each on 8 vCPUs (AMD EPYC, Intel Xeon).", "CCSD(T) of a molecule or a capped cluster in a triple-zeta basis, with MP2 in a quadruple-zeta one, in PySCF, 4 runs (12 to 14 atoms): 142 to 416 s each on 16 vCPUs (AMD EPYC, Intel Xeon)."]}